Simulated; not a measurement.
{"material": "amorphous C₃₈Si₃₂H₃₀ at 2.002 g/cm³", "nominal_atomic_percent": {"C": 38.0, "H": 30.0, "Si": 32.0}, "how_its_cells_were_made": "Learned potentials (NEPs) cooled 6 melts of about 127 atoms (starting temperature 3400 to 3900 K) at 7.3 to 140 K/ps, at the stated density. Of several coolings of each, the amorphous one of lowest energy was annealed by the learned potential PET-MAD. The amorphous ones were 6 from the NEP fitted to PBEsol. VASP, in r²SCAN+rVV10 without spin, then relaxed each glass's atoms at 0 K. Springs hindered gas molecules from forming while it was hot. The density is an input. So fast a quench leaves far more dangling bonds than a real film has, and the composition may really crystallise or unmix.", "cells": 6, "density": {"method": "It's an input.", "g_per_cm3": 2.0}, "pressure": {"method": "The static pressure at that density, in r²SCAN+rVV10 by our DFT code.", "known_error": "It was within 1.5 GPa of VASP's in 19 films. It depends on the quench, and isn't a prediction of a deposited film's stress.", "gpa": -3.8}, "thermal_conductivity": {"method": "Calculated by the harmonic theory of Allen and Feldman, in r²SCAN+rVV10 without spin, by our plane-wave PAW DFT code. That relaxed each cell's atoms again at its volume, to 0.003 eV/Å, and found its force constants by perturbation theory, at 500 eV and the k-point (¼, ¼, ¼). They were interpolated to 4×4×4 wavevectors, with the long-ranged forces of the Born charges. Those forces are left out in cells 1, 3, 4 and 5, where the filled and empty levels at that k-point, which may be a defect's, lie within 0.5 eV, and the levels there are smeared by 0.05 eV. A mode's diffusivity sums its couplings to the others by the heat flux, and we gave that sum's delta function a Gaussian's standard deviation of 1.7 to 1.8 meV, which is four spacings of the lower half of the modes. The modes have Bose–Einstein statistics, and the structure is frozen at every temperature. Anharmonicity, the long free paths of sound waves, any electrons' heat and a film's interfaces are left out.", "known_error": "It failed its check, and can read far too low. For 17 films of silicon nitride, silicon and carbon at room temperature, it gave a median 0.7 of the measured value, and 0.4 to 1.0 for eight in ten. It told them apart no better than one constant does. Hydrogenated silicon came out at a third of the measured value, and a bulk diamond-like carbon at under a tenth. Three carbon films read 0.8 to 1.5 at room temperature, and 0.4 to 0.9 at 100 K.", "numerical_tests": "In tests on ten networks' cells, more k-points moved the value at 300 K by 1% or less, and the Born charges' forces by up to 3%. Twice the atoms raised silicon's by 11%. VASP's force constants, with our own sum, agreed within about 1% in one cell.", "cautions": ["Some of these results are doubtful; see the notes after them."], "at_300_k_w_per_m_k": 0.723, "its_standard_error_over_the_cells": 0.02, "by_cell_at_300_k_w_per_m_k": {"1": 0.67, "2": 0.757, "3": 0.729, "4": 0.759, "5": 0.74, "6": 0.686}, "thermal_diffusivity_at_300_k_mm2_per_s": 0.416, "by_temperature_w_per_m_k": {"100 K": 0.312, "150 K": 0.469, "200 K": 0.583, "250 K": 0.664, "300 K": 0.723, "400 K": 0.799, "500 K": 0.843, "600 K": 0.87}, "notes_on_the_results": {"cautions": ["In every cell, halving or doubling the Gaussian changes the value at 100 K by 13 to 19%."]}}, "minimum_thermal_conductivity": {"method": "Cahill and Pohl's formula, for comparison, with the speeds of sound from Voigt's averages of VASP's r²SCAN+rVV10 elastic constants. For those a learned potential proposed how the ions follow a strain.", "known_error": "For 17 films, the value at 300 K was a median 0.75 of the measured one, and 0.55 to 1.5 for eight in ten. It told them apart no better than one constant does.", "longitudinal_and_transverse_speeds_km_per_s": [8.09, 5.06], "at_300_k_w_per_m_k": 1.5, "at_high_temperature_w_per_m_k": 2.0}, "thermodynamics": {"method": "Our harmonic sums over the same r²SCAN+rVV10 modes of our DFT code, at constant volume.", "known_error": "They weren't checked against measurements. They leave out anharmonicity, expansion, the glass transition and the configurational entropy.", "heat_capacity_j_per_g_k": {"100 K": 0.198, "150 K": 0.38, "200 K": 0.56, "250 K": 0.726, "300 K": 0.869, "400 K": 1.09, "500 K": 1.24, "600 K": 1.34}, "vibrational_entropy_at_300_k_j_per_k_and_mole_of_atoms": 8.71, "zero_point_energy_mev_per_atom": 153.0}, "vibrations": {"method": "Our sums over the same harmonic r²SCAN+rVV10 modes and Allen–Feldman diffusivities of our DFT code, with the cells pooled. A participation ratio is 1 where all atoms share a mode's energy equally.", "known_error": "They weren't checked against measurements. In four cells of various glasses, VASP's wavenumbers agreed within about 5 cm⁻¹ (root mean square). So small a cell describes the lowest band poorly, and overstates a localised mode's participation ratio.", "columns": ["per cent of the modes", "their mean diffusivity in mm²/s", "per cent of the conductivity at 300 K", "their mean participation ratio at Γ", "per cent of the infrared intensity at Γ, by the Born charges of cells 2 and 6"], "by_wavenumber_per_cm": {"0 to 200": [6.6, 1.081, 34.3, 0.31, 0.4], "200 to 400": [20.5, 0.51, 44.0, 0.33, 2.5], "400 to 600": [16.0, 0.257, 13.4, 0.28, 8.3], "600 to 800": [21.5, 0.138, 6.3, 0.24, 45.0], "800 to 1000": [17.1, 0.082, 1.9, 0.12, 28.4], "1000 to 1200": [5.7, 0.018, 0.1, 0.04, 5.3], "1200 to 1400": [2.0, 0.003, 0.0, 0.02, 0.7], "1400 to 1600": [0.6, 0.001, 0.0, 0.02, 0.2], "2000 to 2200": [2.5, 0.004, 0.0, 0.01, 4.6], "2200 to 2400": [0.7, 0.002, 0.0, 0.01, 1.5], "2800 to 3000": [3.2, 0.0, 0.0, 0.01, 0.6], "3000 to 3200": [3.5, 0.001, 0.0, 0.01, 0.3]}}, "run_times": ["r²SCAN+rVV10 relaxation, perturbation theory and Allen–Feldman sums in our DFT code, 4 runs (126 to 128 atoms): 691 to 1,098 s each on 16 vCPUs (AMD EPYC).", "r²SCAN+rVV10 relaxation, perturbation theory with a field and Allen–Feldman sums in our DFT code, 2 runs (126 to 127 atoms): 817 to 833 s each on 16 vCPUs (AMD EPYC)."]}